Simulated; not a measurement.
{"formula": "YSc3O6", "space_group": "Ia-3", "property": "point defect", "of": {"defect": "Mn on Sc's site"}, "method": {"name": "HSE06 supercell at one k-point, with the atoms relaxed from where r²SCAN left them after a search in PBEsol, and corrected for its size", "program": "VASP 6.6.1, with our DFT code for the band gap and the permittivities, and pydefect 0.10.1 for the correction", "known_error": "Twelve levels of V to Ni in five semiconductors, none an oxide or halide, lay 0.2 eV too near the valence band on average and up to 0.75; those tests had no relaxation in the hybrid."}, "notes": ["Only the nearest neighbours are listed, so longer bonds may be left out.", "The remaining notes are on the crystal's structure and ground state.", "The gap in r²SCAN is typically 20 to 30% too narrow, by our tests."], "caution": "Some of these results are doubtful; see the notes after them.", "values": {"host_band_gap_eV": 5.43, "stable_charges": null, "transition_levels": [{"charges": "+4/+3", "above_valence_band_eV": null, "below_conduction_band_eV": null}, {"charges": "+3/+1", "above_valence_band_eV": null, "below_conduction_band_eV": null}, {"charges": "+1/0", "above_valence_band_eV": 1.62, "below_conduction_band_eV": 3.81}, {"charges": "0/-1", "above_valence_band_eV": 2.55, "below_conduction_band_eV": 2.88}], "capture_of_a_carrier": {"charge_before": 0, "captures": "electron", "zero_phonon_line_eV": 2.88, "relaxation_energy_eV": 1.62, "mean_phonon_energy_meV": 69, "huang_rhys_factor": 23.5, "classical_barrier_to_nonradiative_capture_eV": 0.25, "emission_peak_if_radiative_eV": 1.26, "emission_width_at_300_K_eV": 0.84}}, "structure": {"cell": {"a": 10.032}, "sites": [["Y", "8a", 0, 0, 0], ["Sc", "24d", 0.2804, 0, 0.25], ["O", "48e", 0.1022, 0.1484, 0.6318]], "relaxed_in": "r²SCAN", "starting_structure": "an ordered model of a disordered alloy, made by putting other elements into a structure from the Materials Project or the Crystallography Open Database and relaxing it with the learned potential PET-OMat"}, "ground_state": {"method": "r²SCAN", "program": "our DFT code", "energy_above_hull_meV_per_atom": 33, "magnetic_order": "none"}, "notes_on_the_results": {"notes": ["Charges from +4 to −2 were calculated, in a supercell of 80 atoms whose images lie 10.0 Å apart. There, at one mean-value k-point, away from Γ, VASP relaxed 52 defect structures with PBEsol, and then, with r²SCAN, the best at each charge that the defect held. A relaxation stops, often at its first step in the second functional, once it is predicted to gain under 4 meV more in the first or 8 meV in the second, and that gain is counted. One that runs out of steps may have up to 50 meV left. The size correction (after Kumagai and Oba) uses a static permittivity of 17.1.", "VASP then relaxed the perfect cell and seven of the defect's structures in HSE06, on the same lattice. The perfect cell's atoms moved by up to 0.01 Å, which gained 0.01 eV, and the defect's structures were given the same moves beforehand. The valence-band top is the perfect cell's highest level, moved by r²SCAN's step from its k-point to the true top. The gap of 5.43 eV is HSE06's by our DFT code on r²SCAN's structure, plus the 0.02 eV by which relaxing widened it at the cell's k-point.", "The study in r²SCAN has these doubts. At a charge of +3, but for the move of the valence-band top to HSE06's, holes are bound hardly more deeply than in the perfect crystal, if at all, and may lie on the host. So that charge isn't counted. Whether a charge more positive than +2 is stable isn't known, since that turns on an energy that this method can't give. The hybrid started only from its structures, so a level beside a charge of +3 isn't settled here either.", "With r²SCAN, VASP also ran the states that are stable or nearly so in a larger supercell, of 160 atoms whose images lie 14.2 Å apart, but at a charge of +3, a carrier that was held in the first cell didn't stay localised there. So they all keep the first cell's energies, of which that state's is less sure than usual.", "As the Fermi level rises through the gap, the defect's charge seems to go from +4 to +3, then +1, then 0, then −1. (+4/+3) isn't settled, and came out 0.15 eV above the valence-band top and 5.28 eV below the conduction-band bottom. (+3/+1) isn't settled, and came out 0.23 eV above the valence-band top and 5.20 eV below the conduction-band bottom. It takes more than one electron at once (negative U), and there the charge +2 lies 0.22 eV higher. (+1/0) lies 1.62 eV above the valence-band top and 3.81 eV below the conduction-band bottom. (0/−1) lies 2.55 eV above the valence-band top and 2.88 eV below the conduction-band bottom.", "Counting from the valence-band top, the study from r²SCAN's energies, in HSE06's gap of 5.41 eV on r²SCAN's structure, has (+3/+2) at 0.14 eV; (+2/+1) at 0.54 eV; (+1/0) at 2.19 eV; (0/−1) at 2.89 eV. Not all of that study's levels are settled.", "At a charge of +4, with two unpaired electrons and 51% of the atoms' spin on one Mn, it has 5 O at 1.70 to 2.01 Å, where Sc had 6 O at 2.08 to 2.23 Å (of which 1 O is now 2.94 Å away), and lies 0.3 Å off the site. At a charge of +3, with one unpaired electron and 65% of the atoms' spin on one Mn, it has 5 O at 1.71 to 1.99 Å, where Sc had 6 O at 2.08 to 2.23 Å (of which 1 O is now 2.92 Å away), and lies 0.3 Å off the site. At a charge of +1, with three unpaired electrons and 94% of the atoms' spin on one Mn, it has 6 O at 1.92 to 2.04 Å, where Sc had 6 O at 2.08 to 2.23 Å. At a charge of 0, with four unpaired electrons and 95% of the atoms' spin on one Mn, it has 6 O at 1.92 to 2.27 Å, where Sc had 6 O at 2.08 to 2.23 Å. At a charge of −1, with five unpaired electrons and 96% of the atoms' spin on one Mn, it has 6 O at 2.12 to 2.39 Å, where Sc had 6 O at 2.08 to 2.23 Å.", "The defect's own relaxation in HSE06 gained 1.13 eV at +4, 0.76 eV at +3, 0.02 eV at +2, 0.01 eV at +1, 0.00 eV at 0 and 0.01 eV at −1.", "At a charge of 0 the defect can capture an electron from the conduction-band bottom, which frees 2.88 eV. The atoms then move, by 2.5 amu^½ Å in mass-weighted distance, and give 1.62 eV to phonons, so the emission peaks at 1.26 eV. Of that relaxation, 0.37 eV is the correction for the cell's size, mostly for the ions' polarisation beyond it. The motion and its forces are only those within the cell. By the forces that set off that motion, the phonons' mean energy is 69 meV, and so the Huang–Rhys factor is 23. That makes the band 0.79 eV wide at half its height in the cold, and 0.84 eV at 300 K. The two states' parabolas cross 0.25 eV up, which is the classical barrier to capture without light. Any error in HSE06's gap passes into these energies. Stiff modes rule the phonons' mean energy, so the Huang–Rhys factor is a lower bound. This isn't the light of a transition within Mn's own d or f shells, which wasn't calculated. In our one test, HSE06 put the emission of C in GaN 0.6 eV too low.", "Where Mn has a partly filled d or f shell, its levels are less sure, since its starting structures and spins come from semilocal functionals, and a hybrid too can misplace such a shell. That near the valence-band top, and at so high a charge, (+4/+3) and (+3/+1) may not lie in the gap at all, given the error of the correction for the cell's size.", "HSE06 often makes so wide a gap too narrow, by a few tenths of an eV or, in the widest, by over 2 eV, so levels may lie further from one edge or both than is given, and one just inside the true gap may be missed."]}, "run_times": {"this_property": ["Our DFT code, r²SCAN single point (40 atoms, 3×3×3 k-mesh): 6 s on 16 vCPUs (AMD EPYC).", "Our DFT code, HSE06 single point with band energies (40 atoms, 3×3×3 k-mesh, bands at 4 k-points): 2.9 min on 16 vCPUs (AMD EPYC).", "Our DFT code, r²SCAN single point with band energies (40 atoms, 32 k-points, bands at 4 k-points): 40 s on 4 vCPUs (Intel Xeon Platinum 8259CL).", "Our DFT code, r²SCAN DFPT Γ-point phonons, permittivity and Born charges with their ground state (40 atoms, 3×3×3 k-mesh, further k-points of its own for the field's response): 1.7 min on 16 vCPUs (AMD EPYC).", "pydefect, finite-size charge corrections, 62 runs: 2 to 4 s each on 4 vCPUs, summing to 2.6 min.", "Its runs, timed or not, include those on the perfect crystal, and the semilocal search for the defect's structures."]}}